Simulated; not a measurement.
{"formula": "BaAl4Sb2O12", "space_group": "I4/m", "property": "surface energy and band edges", "of": {"face": "(1 0 0)", "termination": "3 O, with Al4Sb2O6 at 0.43 Å beneath it as cut"}, "method": {"name": "r²SCAN on a slab, with HSE06 for the band edges that are marked so", "program": "dft", "known_error": "In our tests on ten faces, ionisation energies were on average 0.4 eV off in HSE06 and 0.8 in r²SCAN, and up to 1.1 and 1.7 too low (MgO), and seven faces' affinities 0.3 and 0.4 eV off on average, and up to 0.9 and 1.2; the surface energy is untested."}, "notes": ["The band edges are the crystal's own, and leave out the face's states in the gap.", "The cut breaks 13.8 Al–O (1.95 to 1.97 Å) and 6.9 Sb–O (1.99 to 2.02 Å) bonds per nm², for the two new faces together.", "The slab is bare and stoichiometric. A learned potential (PET-OMat) chose its cut and starting positions, from which r²SCAN relaxed it, with its middle held. A reconstruction may have been missed.", "The values leave out spin–orbit coupling.", "The remaining notes are on the crystal's structure and ground state.", "The gap in r²SCAN is typically 20 to 30% too narrow, by our tests."], "caution": "Some of these results are doubtful; see the notes after them.", "values": {"surface_energy_J_per_m2": 1.48, "ionisation_energy_eV": 8.01, "electron_affinity_eV": 3.62, "ionisation_energy_hse06_eV": 8.8, "electron_affinity_hse06_eV": 3.34, "gap_at_face_eV": 2.7, "filled_surface_states_above_valence_top_eV": 0.9, "empty_surface_states_below_conduction_bottom_eV": 0.78, "tensile_surface_stress_averaged_over_directions_N_per_m": 2.0, "outer_atoms_move_out_from_slab_middle_A": {"O": {"least": -0.58, "greatest": 0.78}}}, "structure": {"cell": {"a": 9.88, "c": 8.784}, "sites": [["Ba", "4e", 0, 0, 0.2153], ["Al", "16i", 0.1499, 0.3341, 0.1654], ["Sb", "8h", 0.1628, 0.6495, 0], ["O", "8h", 0.1495, 0.1997, 0], ["O", "8h", 0.1582, 0.4525, 0], ["O", "16i", 0.0382, 0.6688, 0.1743], ["O", "16i", 0.1564, 0.2024, 0.3315]], "relaxed_in": "r²SCAN", "starting_structure": "a calculated one from the Materials Project", "slab": {"atoms": 190, "thickness_A": 24.7, "surface_cell": {"a": 8.78, "b": 9.88, "gamma": 90.0}}}, "ground_state": {"method": "r²SCAN", "program": "dft", "energy_above_hull_meV_per_atom": 0, "magnetic_order": "none"}, "notes_on_the_results": {"notes": ["Relaxing forms new Sb–O bonds of 1.97 Å in place of severed ones.", "It moves O atoms by up to 2.2 Å, so the values are of a face that has rearranged, and may no longer end as it was cut.", "Another cut of this face gives 1.43 J/m²."]}, "run_times": {"this_property": ["The learned potential PET-OMat, first guess at the structure, which DFT may not use (38 atoms): 11 s on 4 vCPUs (Intel Xeon).", "The learned potential PET-OMat, screening and relaxations of candidate slabs, 4 runs: from 2.5 min (at most 128 atoms, 1 face) to 10 min (at most 200 atoms, 5 faces) on 16 vCPUs (AMD EPYC), summing to 23 min.", "r²SCAN relaxation in a fixed cell, 8 runs (4 k-points, cell with vacuum): from 29 s (76 atoms, 6 steps) to 2.1 min (190 atoms, 8 steps) on 16 vCPUs (AMD EPYC), summing to 8.3 min.", "r²SCAN single point, 12 runs (cell with vacuum): from 12 s (76 atoms, 4 k-points) to 97 s (190 atoms, 9 k-points) on 16 vCPUs (AMD EPYC), summing to 8.6 min.", "r²SCAN single point, 3 runs (38 atoms): from 35 s to 41 s (both of those: 36 k-points) on 4 vCPUs (AMD EPYC), summing to 1.9 min.", "r²SCAN single point with band energies, 4 runs (9 k-points, cell with vacuum): from 89 s (114 atoms, bands at 20 k-points) to 3.4 min (190 atoms, bands at 17 k-points) on 16 vCPUs (AMD EPYC), summing to 9.0 min.", "r²SCAN single point with band energies (38 atoms, 3×3×3 k-mesh, bands at 1 k-point): 18 s on 4 vCPUs (AMD EPYC).", "HSE06 single point (38 atoms, 3×3×3 k-mesh): 18 s on 16 vCPUs (AMD EPYC).", "HSE06 single point, 4 runs (4 k-points, cell with vacuum): from 72 s (76 atoms) to 3.9 min (114 atoms) on 16 vCPUs, summing to 11 min.", "Together these used 16 vCPU-hours.", "These runs were for 4 cuts of its faces together."]}}